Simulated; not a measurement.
{"formula": "YTaO4", "space_group": "P2/c", "property": "a U for most anions' p and metals' d shells, and the gap", "method": {"name": "ACBN0, starting from the crystal as relaxed in r²SCAN", "program": "Octopus 16.4; Quantum ESPRESSO 7.5", "run_in": "PBEsol+U by ACBN0", "as_run": ["Octopus calculated a U, less its J, for each shell below, from its own orbitals and occupations by ACBN0, self-consistently in PBEsol, without spin or spin–orbit coupling and with no atom moved."], "by_quantity": ["band gap: PBEsol with ACBN0's U's"], "in_general": "ACBN0 gives most anions' p shells and most metals' filled or filling d shells a U, from their Hartree–Fock energy, self-consistently in PBEsol without spin–orbit coupling. Its orbitals aren't orthogonalised, which can change gaps by 1 eV. A magnet starts from its ground state's order, and its orbitals' states aren't searched. On 67 crystals, four magnetic, our tests missed measured gaps by 0.5 eV on average, and by up to 2.4. Octopus calculates the U's and the bands, and Quantum ESPRESSO checks the gap with the same U's. Our own scripts read the gaps from them."}, "notes": ["Octopus calculated a U, less its J, for each shell below, from its own orbitals and occupations by ACBN0, self-consistently in PBEsol, without spin or spin–orbit coupling and with no atom moved.", "The band edges were sought on the k-mesh, and at the ground state's own edges and nearest valleys."], "values": {"band_gap_by_ACBN0_in_eV": 5.67, "mean_U_of_the_most_electronegative_anion's_p_shell_by_ACBN0_in_eV": 8.2}, "structure": {"cell": {"a": 5.115, "b": 5.459, "c": 5.305, "beta": 96.46}, "sites": [["Y", "2e", 0, 0.234, 0.25], ["Ta", "2f", 0.5, 0.6947, 0.25], ["O", "4g", 0.2512, 0.0841, 0.5994], ["O", "4g", 0.2683, 0.4367, 0.9925]], "relaxed_in": "r²SCAN", "starting_structure": "a measured one from the Crystallography Open Database"}, "notes_on_the_results": {"notes": ["Hubbard U: Ta 5d 0.47, Y 4d 0.15, O1 2p 8.08 and O2 2p 8.41 eV. No other shell gets one. A state counts towards a U by its share on that shell, so the U is smaller, often by half, where the shell's band mixes with another.", "Band gap: those U's give 5.67 eV (Quantum ESPRESSO, which checks it, gives 5.65 eV). It is indirect, and the least direct one is 5.99 eV. In plain PBEsol, on the same structure, the gap is 4.11 eV."]}, "run_times": {"this_calculation": ["Octopus, PBEsol ACBN0 self-consistent DFT+U ground state with a second run without U (12 atoms, 4×4×4 k-mesh, 30×32×32 real-space grid): 17 min on 16 vCPUs (AMD EPYC)."]}}